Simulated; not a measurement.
{"formula": "Ti4Ta2Nb5", "space_group": "P-1", "property": "plasma frequency and Fermi velocity", "method": {"name": "r²SCAN", "program": "The DFT code and BoltzTraP2 26.3.1", "known_error": "In our tests on 28 metals, its plasma frequencies missed the measured ones by 13% in the median and were mostly too high, most of all in the magnets Fe and FeSn, at 1.7 and 2.6 times the measured."}, "notes": ["The sums over the Fermi surface are at 300 K, without spin–orbit coupling. The plasma frequency is Drude's, unscreened. All electrons are taken to have one mean free path λ, which isn't calculated. Correlations that make electrons heavier are left out.", "These are the figures of the magnetic order that is given, and can change much with that order."], "caution": "Some of these results are doubtful; see the notes after them.", "values": {"plasma_frequency_eV": 3.99, "rms_fermi_velocity_1e5_m_per_s": 2.71, "resistivity_times_mean_free_path_1e-16_ohm_m2": 9.24, "lowest_plasma_frequency_eV": 3.77, "highest_plasma_frequency_eV": 4.28, "resistivity_times_mean_free_path_along_best_axis_1e-16_ohm_m2": 8.17, "resistivity_times_mean_free_path_along_worst_axis_1e-16_ohm_m2": 10.1, "spin_polarisation_of_current_percent": 11}, "structure": {"cell": {"a": 2.821, "b": 7.182, "c": 9.747, "alpha": 92.26, "beta": 95.15, "gamma": 97.37}, "sites": [["Ti", "2i", 0.0924, 0.8131, 0.4562], ["Ti", "2i", 0.1998, 0.634, 0.9057], ["Ta", "2i", 0.3126, 0.4544, 0.3617], ["Nb", "1a", 0, 0, 0], ["Nb", "2i", 0.363, 0.2698, 0.8194], ["Nb", "2i", 0.4498, 0.09, 0.2735]], "relaxed_in": "r²SCAN", "starting_structure": "a calculated one from the Alexandria database"}, "ground_state": {"method": "r²SCAN", "program": "dft", "energy_above_hull_meV_per_atom": 42, "magnetic_order": "ferromagnetic", "kind_of_order_is_decided_in_this_method": false}, "notes_on_the_results": {"notes": ["The plasma frequency is 4.28 eV at 14° from a, 3.91 at 11° from [11−1] and 3.77 at 25° from the normal to the ac plane, with a root mean square of 3.99.", "The resistivity times λ is 8.17 × 10⁻¹⁶ Ω m² at 16° from a, 9.70 at 24° from [110] and 10.1 at 9° from [011], with a harmonic mean of 9.24.", "The mean plasma frequency is 2.97 eV for the majority spin and 2.67 eV for the minority spin, which add in squares. In these sums the two spins have 0.82 and 0.65 states per eV and atom, with root-mean-square velocities of 2.71 and 2.71 × 10⁵ m/s. With one relaxation time, the current's spin polarisation is 11%, in favour of the majority spin.", "These figures aren't quite converged: between the two densest k-meshes that were used, the lowest, the middle and the highest plasma frequency differ by 0.13, 0.14 and 0.19 eV, and their root mean square by 4%.", "A check of the slopes at some points suggests that the interpolation makes the plasma frequency about 6% too low.", "The remaining notes are on the crystal's structure and ground state.", "The magnetic order is undecided, since the lowest states are too close to rank with confidence. DFT often gives a metal weak moments that the real one lacks, so this one's may not be real."]}, "run_times": {"this_property": ["r²SCAN single point with band energies, 38 runs (11 atoms, 512 k-points, spin-polarised): from 44 s (bands at 552 k-points) to 82 s (bands at 600 k-points) on 16 vCPUs (AMD EPYC), summing to 44 min.", "BoltzTraP2, band interpolation and Boltzmann transport, 3 runs (11 atoms): from 6 s (26 bands, 194 irreducible k-points) to 15 s (27 bands, 1,540 irreducible k-points) on 4 vCPUs (AMD EPYC), summing to 29 s.", "BoltzTraP2, band interpolation and Boltzmann transport, 2 runs (11 atoms, 27 bands): 58 s (4,420 irreducible k-points) and 7.6 min (12,598 irreducible k-points) on 32 vCPUs (AMD EPYC).", "Together these used 16 vCPU-hours."]}}